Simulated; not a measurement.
{"formula": "CuIrTe4", "space_group": "C2/m", "property": "plasma frequency and Fermi velocity", "method": {"name": "r²SCAN+rVV10", "program": "The DFT code and BoltzTraP2 26.3.1", "known_error": "In our tests on 28 metals, its plasma frequencies missed the measured ones by 13% in the median and were mostly too high, most of all in the magnets Fe and FeSn, at 1.7 and 2.6 times the measured."}, "notes": ["BoltzTraP2 interpolated the bands from 1113 irreducible k-points. The sums over the Fermi surface are at 300 K, without spin–orbit coupling. The plasma frequency is Drude's, unscreened. All electrons are taken to have one mean free path λ, which isn't calculated. Correlations that make electrons heavier are left out."], "structure": {"cell": {"a": 12.417, "b": 3.988, "c": 6.997, "beta": 122.8}, "sites": [["Cu", "2a", 0, 0, 0], ["Ir", "2d", 0, 0.5, 0.5], ["Te", "4i", 0.1192, 0, 0.4343], ["Te", "4i", 0.3576, 0, 0.055]], "relaxed_in": "r²SCAN+rVV10", "starting_structure": "a calculated one from the Alexandria database"}, "values": {"plasma_frequency_eV": 3.83, "rms_fermi_velocity_1e5_m_per_s": 5.97, "resistivity_times_mean_free_path_1e-16_ohm_m2": 21.9, "lowest_plasma_frequency_eV": 2.47, "highest_plasma_frequency_eV": 4.52, "resistivity_times_mean_free_path_along_best_axis_1e-16_ohm_m2": 17.0, "resistivity_times_mean_free_path_along_worst_axis_1e-16_ohm_m2": 38.4}, "ground_state": {"method": "r²SCAN+rVV10", "program": "dft", "energy_above_hull_meV_per_atom": 42, "magnetic_order": "none"}, "notes_on_the_results": {"notes": ["The plasma frequency is 4.52 eV along b, 4.19 at 6° from a and 2.47 at 6° from the normal to the ab plane, with a root mean square of 3.83. On their own k-mesh, these sums have 0.38 states per eV and atom at the Fermi level.", "The resistivity times λ is 17.0 × 10⁻¹⁶ Ω m² along b, 19.2 at 11° from a and 38.4 at 11° from the normal to the ab plane, with a harmonic mean of 21.9."]}, "run_times": {"this_property": ["r²SCAN+rVV10 single point with band energies, 5 runs (6 atoms, 300 k-points): from 10 s (bands at 152 k-points) to 17 s (bands at 1,113 k-points) on 16 vCPUs (AMD EPYC), summing to 66 s.", "BoltzTraP2, band interpolation and Boltzmann transport, 3 runs (6 atoms, 4 bands): from 5 s (152 irreducible k-points) to 9 s (1,113 irreducible k-points) on 4 vCPUs (AMD EPYC), summing to 19 s.", "Together these used 19 vCPU-minutes."]}}